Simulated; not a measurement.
{"formula": "Ca4Se3S", "space_group": "P4/mmm", "property": "band gap under pressure", "method": {"name": "r²SCAN+rVV10, from cells of slightly less and more volume with the shape and atoms relaxed, at 0 K", "program": "dft", "known_error": "In our tests of r²SCAN on nine mostly stiff crystals without moments, the gap's dE/d ln V was on average 1.0 eV from the measured one and its dE/dP 7 meV per GPa, though a soft crystal's error per GPa can be many times that."}, "notes": ["The remaining notes are on the crystal's structure and ground state.", "The gap in r²SCAN+rVV10 is typically 20 to 30% too narrow, by our tests."], "structure": {"cell": {"a": 4.139, "c": 11.698}, "sites": [["Ca", "1a", 0, 0, 0], ["Ca", "1b", 0, 0, 0.5], ["Ca", "2h", 0.5, 0.5, 0.2556], ["Se", "1c", 0.5, 0.5, 0], ["Se", "2g", 0, 0, 0.2518], ["S", "1d", 0.5, 0.5, 0.5]], "relaxed_in": "r²SCAN+rVV10", "starting_structure": "a calculated one from the Open Quantum Materials Database"}, "values": {"gap_slope_with_pressure_meV_per_GPa": -44.1, "gap_slope_with_log_volume_eV": 2.46, "least_direct_gap_slope_with_log_volume_eV": 2.46, "hydrostatic_bulk_modulus_GPa": 55.8}, "ground_state": {"method": "r²SCAN+rVV10", "program": "dft", "energy_above_hull_meV_per_atom": 9, "band_gap_eV": 2.48, "magnetic_order": "none"}, "notes_on_the_results": {"notes": ["With 2% less and more volume (steps of 0.02 in ln V), and the shape and atoms relaxed, the pressure changes by +1.16 and −1.07 GPa, which is a bulk modulus of 55.8 GPa. Each 1% of volume changes a by 0.33% and c by 0.33%.", "The r²SCAN+rVV10 gap changes by −51 meV when squeezed and by +48 meV when stretched, so dE/d ln V is 2.46 eV and dE/dP is −44.1 meV per GPa.", "The gap stays direct, so the least direct gap has nearly the same slope."]}, "run_times": {"this_property": ["r²SCAN+rVV10 relaxation in a fixed cell, 5 runs (8 atoms, 196 k-points): from 6 s (1 step) to 10 s (4 steps) on 16 vCPUs (AMD EPYC), summing to 38 s.", "r²SCAN+rVV10 single point with band energies, 3 runs (8 atoms, 50 k-points, bands at 30 k-points): 12 to 14 s each on 4 vCPUs (AMD EPYC), summing to 39 s.", "Together these used 13 vCPU-minutes."]}}